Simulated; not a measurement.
{"formula": "K2Li2NpTe4", "space_group": "C2/m", "property": "Mössbauer parameters", "of": {"nucleus": "237Np"}, "method": {"name": "r²SCAN+rVV10", "program": "dft", "known_error": "In our tests its isomer shifts missed 6 measured ones by 6 mm/s on average, of a range of 92."}, "notes": ["The parameters are for atoms at rest. They are calculated with harder PAW data than usual. Velocities are for the γ ray of 59.54 keV. The coupling is eQVzz, for the ground level's tabulated quadrupole moment Q of +3886 mb (Stone, IAEA, INDC(NDS)-0833, 2021).", "The isomer shift is against NpAl₂, from the density at the nucleus by a straight line that is fitted to the measured shifts of 6 sites. So few sites, of which only one is in a metal, make the known error itself unsure. The one of Np(VI) was missed by 16 mm/s when it was left out of the fit. We haven't compared this nucleus's calculated couplings with measured ones.", "Spin–orbit coupling is left out, which can move the gradients at and beside Np and Te. In our tests it moved some heavy elements' by next to nothing, and Bi's in Bi₂Se₃ by over half.", "The gradients are those of the magnetic state, whose order, uneven filling of the orbitals or slight distortion can give a site a gradient or an asymmetry that the structure's symmetry forbids.", "The remaining notes are on the crystal's structure and ground state.", "A partly filled 5f shell has several states in r²SCAN, and a calculation can end in one that is up to 0.1 eV per atom above the lowest, with another gap and another ranking of the magnetic orders.", "The ground state's moments on neptunium are the spins alone, without the orbital moments that spin–orbit coupling brings. The real moments on neptunium, and their order, may be quite different, or they may vanish.", "With moments on an open 5f shell, the gap in r²SCAN+rVV10 was typically one to two thirds of HSE06's in our tests, both without spin–orbit coupling, which may narrow them.", "With spin–orbit coupling a gap in r²SCAN+rVV10 is usually too narrow, so it needn't be nearer the real one than the gap without.", "r²SCAN+rVV10 can choose the wrong magnetic order, or give one to a crystal that really has none."], "structure": {"cell": {"a": 16.344, "b": 4.51, "c": 8.254, "beta": 110.6}, "sites": [["K", "4i", 0.1368, 0, 0.564], ["Li", "4i", 0.3165, 0, 0.01], ["Np", "2a", 0, 0, 0], ["Te", "4i", 0.198, 0, 0.1875], ["Te", "4i", 0.485, 0, 0.2429]], "relaxed_in": "r²SCAN+rVV10", "starting_structure": "a calculated one from the Alexandria database"}, "values": {"sites": {"Np": {"isomer_shift_mm_per_s": 5, "quadrupole_coupling_mm_per_s": null}}}, "ground_state": {"method": "r²SCAN+rVV10", "program": "dft", "energy_above_hull_meV_per_atom": 0, "magnetic_order": "antiferromagnetic"}, "notes_on_the_results": {"notes": ["At Np the calculation gives a quadrupole coupling eQVzz of +13.42 mm/s, from Vzz = +6.86 at 90° to its shortest bond (to Te) and η = 0.21, with Vzz in 10²¹ V/m².", "No quadrupole coupling is given as a value, since the f shell may be partly filled, and this calculation can't be relied on for which of its orbitals are filled.", "No hyperfine field is given, since at Np it usually comes mostly from the 5f electrons' orbital moment, which needs spin–orbit coupling."]}, "run_times": {"this_property": ["r²SCAN+rVV10 single point with electric field gradients (18 atoms, 80 k-points, spin-polarised, 800 eV cutoff): 26 min on 16 vCPUs (Intel Xeon)."]}}